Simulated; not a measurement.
{"formula": "Ba3PtO4", "space_group": "I4/mmm", "property": "band gap under pressure", "method": {"name": "r²SCAN, from cells of slightly less and more volume with the shape and atoms relaxed, at 0 K", "program": "dft", "known_error": "In our tests of r²SCAN on nine mostly stiff crystals without moments, the gap's dE/d ln V was on average 1.0 eV from the measured one and its dE/dP 7 meV per GPa, though a soft crystal's error per GPa can be many times that."}, "notes": ["The slopes leave out spin–orbit coupling, which can change them.", "The remaining notes are on the crystal's structure and ground state.", "In our tests on compounds of Rh, Ir, Pd, Pt or Au with oxygen or a halogen, the gap in r²SCAN was typically 30 to 50% narrower than HSE06's, which may itself be too wide.", "With spin–orbit coupling a gap in r²SCAN is usually too narrow, so it needn't be nearer the real one than the gap without."], "caution": "Some of these results are doubtful; see the notes after them.", "values": {"gap_slope_with_pressure_meV_per_GPa": null, "gap_slope_with_log_volume_eV": null, "least_direct_gap_slope_with_log_volume_eV": -1.0, "hydrostatic_bulk_modulus_GPa": 83.4}, "structure": {"cell": {"a": 6.399, "c": 7.113}, "sites": [["Ba", "2a", 0, 0, 0], ["Ba", "4d", 0, 0.5, 0.25], ["Pt", "2b", 0, 0, 0.5], ["O", "8h", 0.2742, 0.2742, 0]], "relaxed_in": "r²SCAN", "starting_structure": "a calculated one from the Alexandria database"}, "ground_state": {"method": "r²SCAN", "program": "dft", "energy_above_hull_meV_per_atom": 44, "band_gap_eV": 2.11, "band_gap_with_spin_orbit_eV": 1.98, "magnetic_order": "none"}, "notes_on_the_results": {"notes": ["With 2% less and more volume (steps of 0.02 in ln V), and the shape and atoms relaxed, the pressure changes by +1.74 and −1.60 GPa, which is a bulk modulus of 83.4 GPa. Each 1% of volume changes a by 0.20% and c by 0.61%.", "The r²SCAN gap changes by +30 meV when squeezed and by −47 meV when stretched. Those make no single slope, as the bottom of the conduction bands moves to another k-point when stretched. The squeezed side alone gives a dE/d ln V of −1.49 eV and the stretched side −2.33, and neither counts as a result.", "The least direct gap changes by +19 meV when squeezed and by −21 meV when stretched, so its dE/d ln V is −1.00 eV and its dE/dP is 12.0 meV per GPa.", "A slope of under 1 eV in the volume is within the method's error, so even its sign is unsure."]}, "run_times": {"this_property": ["r²SCAN relaxation in a fixed cell, 5 runs (8 atoms, 256 k-points): from 13 s (1 step) to 21 s (2 steps) on 4 vCPUs, summing to 85 s.", "r²SCAN single point with band energies, 3 runs (8 atoms, 4×4×4 k-mesh, bands at 37 k-points): 8 to 12 s each on 4 vCPUs, summing to 32 s.", "Together these used 7.8 vCPU-minutes."]}}